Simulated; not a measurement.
{"material": "rutile TiO₂ with 2 Bi for Ti and 1 O vacancy in 12 formula units, in the lowest arrangement found, stress-free", "wanted": "its permittivity, soft modes and gap, as a capacitor's dielectric", "series": ["rutile TiO₂ with 2 M for Ti and 1 O vacancy in 12 formula units, in the lowest arrangement found, stress-free: M changes", "rutile TiO₂ with n times 2 Bi for Ti and 1 O vacancy, in the lowest arrangement found, stress-free: the share changes"], "method": "Plane-wave PAW DFT in VASP 6.6.1 (a patched build, r10), at 0 K and without spin, in a neutral periodic cell, Ti₁₀Bi₂O₂₃. It has a cutoff of 600 eV, mostly the GW potentials, a correction for Pulay stress, and 8 k-points, moved a quarter of a step off Γ. The learned potential PET-MAD relaxed all 38 distinct arrangements of the added and missing atoms. It then searched for distortions from 212 shaken starts, and PBEsol relaxed its lowest 2 minima and went on from the lowest. The arrangements had two searches, of which the second and longer favoured symmetric ones, and replaced the first only if PBEsol put it 3 meV per formula unit lower. Each functional relaxed the atoms and the lattice itself, and went on downhill wherever a vibration at Γ was unstable, alone or with a strain, whose stiffness was taken from the learned potential. So only distortions with this cell's period were tried. Force constants are by central differences: along all 102 directions in PBEsol, and along the soft and polar ones (17 in r²SCAN+rVV10 and 29 in the LDA) in the others, with PBEsol's between the rest. Optical permittivities and Born charges are by perturbation theory, which VASP doesn't have for meta-GGAs. So each permittivity that is labelled r²SCAN+rVV10 has that functional's structure and forces, but PBEsol's optical part and Born charges on that structure. For fields of 1 MV/cm, the atoms are relaxed at fixed strain under the field's forces on their zero-field Born charges, with the symmetry that the field leaves. Gaps are on a finer mesh through Γ. A hybrid's is for the r²SCAN+rVV10 structure, as PBEsol's gap there plus the hybrid's change from it on a coarse mesh. The dielectric-dependent hybrid is PBE0 with its share of exact exchange set to 1 over PBEsol's mean optical permittivity there.", "definitions": "Permittivities are relative and at fixed strain, for one domain with classical ions at 0 K, and have no part from moving walls, hopping defects or carriers. a, b and c are the conventional axes of the ideal rutile structure, as this cell deforms them. Where it shears them, values along a, b and c are along the three perpendicular directions that lie nearest to them. A mean is a third of the trace. A numerical range is for every force constant being 0.1 eV/Å² stiffer or softer, and a permittivity is given as over a value where a direction that carries a dipole is too flat to resolve. The permittivity between two fields is the change in electric displacement over the change in field, each applied to the relaxed cell. An axis's soft mode is the lowest transverse vibration that gives at least a tenth of the ions' permittivity along it, or else the one that gives most. Where several give about a tenth, a slight change in the forces can change which that is. A negative frequency is an imaginary one. A polar distortion is one that allows a polarisation which the ions on their ideal sites wouldn't, and may be only a dopant's off-centring. Shifts are from the nearest ideal sites, less the anions' mean shift. Their polarisation has no part from the electrons, and includes that of the atoms that move around a dopant or vacancy, which isn't ferroelectricity. Space groups hold within 0.012 Å, and coordinations are Hoppe's effective ones. A cell's framework is the bonds of the cations on Ti's sites, up to 1.3 times each one's mean length. The cell counts as its phase while it keeps most of the ideal framework's bonds, gains few others, and keeps roughly its shape, so it may be tilted, distorted, or rebuilt around a dopant.", "known_errors": ["Against measurements, where the first method is judged by marks that were set beforehand. In these checks alone, a cell with any polar distortion counts as having a 1/ε of 0, since none of the measured crystals is ferroelectric.", "1/ε of rutile, anatase, SnO₂ and GeO₂ at room temperature, in r²SCAN+rVV10, PBEsol and the LDA: 7 values are off by a mean 27%, 31% and 21%, or with signs −23%, −31% and −19% (mark 20%). That misses.", "1/ε of rutile, titanates and BaZrO₃ under 50 K, in r²SCAN+rVV10, PBEsol and the LDA: 6 values are off by a mean 32%, 49% and 31%, or with signs −27%, −49% and −2.7% (mark 20%). That misses.", "1/ε between undoped oxides or their axes, in r²SCAN+rVV10, PBEsol and the LDA: 20 changes are off by 23%, 24% and 26% of their mean size (mark 50%); the sign is right in 20, 20 and 20 of 20 (mark 80%). That passes. Scored again afterwards, with each polar cell's own permittivity: 20 changes are off by 24%, 26% and 26% of their mean size; the sign is right in 20, 19 and 20 of 20.", "1/ε with doping or alloying, in rutile, perovskites and MgO, where Al in rutile has only a sign, in r²SCAN+rVV10, PBEsol and the LDA: 7 changes are off by 132%, 122% and 136% of their mean size (mark 50%); the sign is right in 8, 5 and 7 of 10 (mark 80%). That misses. Scored again afterwards, with each polar cell's own permittivity: 7 changes are off by 62%, 72% and 63% of their mean size; the sign is right in 8, 6 and 7 of 10.", "SrTiO₃'s permittivity between ±1 MV/cm at room temperature, from a fit that is probably extrapolated, and which of two directions in rutile a field lowers more, in r²SCAN+rVV10, PBEsol and the LDA: 1 value is off by 39%, 54% and 17%, or with signs 39%, 54% and 17% (mark 30%); the sign is right in 1, 1 and 1 of 1 (mark 100%). That misses.", "Undoped oxides' soft modes at room temperature, in r²SCAN+rVV10, PBEsol and the LDA: 11 values are off by a mean 17%, 27% and 15%, or with signs −14%, −27% and −9% (mark 15%). That misses.", "Undoped oxides' lattice constants at room temperature, in r²SCAN+rVV10, PBEsol and the LDA: 12 values are off by a mean 0.2%, 0.3% and 1.2%, or with signs −0.2%, −0.3% and −1.2% (mark 0.5%). That passes.", "Undoped oxides' optical permittivity, which for the first method is PBEsol's on its structure, in r²SCAN+rVV10, PBEsol and the LDA: 7 values are off by a mean 15%, 16% and 15%, or with signs 15%, 16% and 15% (mark 10%). That misses.", "Undoped oxides' gaps, mostly optical ones, in HSE06, the dielectric-dependent hybrid, r²SCAN+rVV10, PBEsol and the LDA: 18 values are off by a mean 8%, 6%, 29%, 42% and 40%, or with signs −2.6%, 3.0%, −29%, −42% and −40% (mark 10%); 11 changes are off by 38%, 20%, 38%, 48% and 43% of their mean size (mark 50%); the sign is right in 10, 11, 10, 9 and 10 of 11 (mark 80%). That passes.", "Undoped rutile TiO₂ is much too soft here. Its permittivity in r²SCAN+rVV10 is about 270 along a and 440 along c, against a measured 90 and 167 at room temperature, and 115 and 251 at 4 K (Samara and Peercy). So it probably turns polar too readily with strain or dopants. In PBEsol even the stress-free crystal distorts, by its vibration at (½, ½, ¼), which the real one doesn't.", "A ferroelectric cell's permittivity is that of one frozen domain. So a dopant or strain that makes it more polar can lower it here, and yet raise it at room temperature, by bringing the Curie point nearer. No such permittivity has a check against measurements.", "A finer k-mesh moved a soft mode's force constant by up to 0.1 eV/Å² in rutile, anatase and SrTiO₃, which is about 3% of a permittivity of 100, and 30% of one of 1,000. Equivalent axes can differ by as much. Four cases were repeated whole on finer meshes, which moved their gaps by under 1%.", "In the first 63 repeats in Quantum ESPRESSO, with other potentials, PBEsol's 1/ε differed by a median 3%. Soft crystals differed more: KTaO₃'s permittivity was about 330 here and 2,500 there, and BaO's 109 and 75.", "A doped cell is one arrangement, and not an average over them. So the arrangement, and the cell's shape, can decide the sign of a change, and of a trend with the share.", "The learned potential slightly favours polar forms. Of the first 135 cells that were searched again from another seed, two ended lower, by 1 and 4 meV per formula unit. "], "doubts": ["Some of these results are doubtful; see the notes after them."], "static_permittivity_along_a_b_c": {"r²SCAN+rVV10": [61.4, 61.4, 45.6], "PBEsol": [47.8, 47.8, 46.2], "LDA": [50.1, 52.9, 47.8]}, "mean_static_permittivity": {"r²SCAN+rVV10": 56.1, "PBEsol": 47.3, "LDA": 50.2}, "principal_static_permittivities": {"r²SCAN+rVV10": [33.4, 45.8, 89.2], "PBEsol": [30.5, 46.3, 65.1], "LDA": [44.7, 50.7, 55.3]}, "optical_permittivity_along_a_b_c": {"PBEsol on the r²SCAN+rVV10 structure": [6.51, 6.51, 7.18], "PBEsol": [6.41, 6.41, 7.1], "LDA": [6.73, 6.81, 7.35]}, "along b (the most polarisable axis in PBEsol)": {"static_permittivity's_numerical_range": {"r²SCAN+rVV10": [47.8, "no upper bound"], "PBEsol": [44.0, "no upper bound"], "LDA": [51.4, 54.5]}, "permittivity_between_fields_of_±1_MV_per_cm": {"r²SCAN+rVV10": 53.8, "PBEsol": 47.4, "LDA": 53.5}, "polarisation_gained_in_each_field_uC_per_cm2": {"r²SCAN+rVV10": [4.59, 4.76], "PBEsol": [4.09, 4.13], "LDA": [4.8, 4.5]}, "energy_stored_in_each_field_J_per_cm3": {"r²SCAN+rVV10": [2.21, 2.29], "PBEsol": [2.03, 2.06], "LDA": [2.44, 2.23]}}, "soft_mode_along_a_b_c_per_cm": {"r²SCAN+rVV10": [12, 12, 110], "PBEsol": [17, 17, 107], "LDA": [110, 212, 106]}, "its_share_of_the_ions'_permittivity": {"r²SCAN+rVV10": [0.33, 0.33, 0.21], "PBEsol": [0.13, 0.13, 0.22], "LDA": [0.12, 0.13, 0.13]}, "the_cell's_lowest_and_highest_optical_vibration_per_cm": {"PBEsol": [17, 851]}, "gap_eV": {"r²SCAN+rVV10": 2.5, "PBEsol": 2.29, "LDA": 2.11, "HSE06": 3.48, "dielectric-dependent hybrid": 3.4}, "dielectric-dependent_hybrid's_share_of_exact_exchange": 0.148, "space_group": {"r²SCAN+rVV10": "Pm, whose arrangement is itself polar", "PBEsol": "Pm, whose arrangement is itself polar", "LDA": "P1, with a polar distortion"}, "a_b_c_A": {"r²SCAN+rVV10": [4.646, 4.646, 3.152], "PBEsol": [4.667, 4.667, 3.149], "LDA": [4.542, 4.623, 3.116]}, "angles_deg": {"r²SCAN+rVV10": [94.4, 85.6, 94.0], "PBEsol": [94.7, 85.3, 94.3], "LDA": [94.3, 86.2, 93.2]}, "volume_per_formula_unit_A3": {"r²SCAN+rVV10": 33.74, "PBEsol": 33.97, "LDA": 32.51}, "mean_polar_shift_of_Ti_along_a_b_c_A": {"r²SCAN+rVV10": [-0.066, 0.066, 0.043], "PBEsol": [-0.065, 0.065, 0.045], "LDA": [-0.062, 0.075, 0.042]}, "polarisation_of_the_ions'_shifts_by_formal_charges_uC_per_cm2": {"r²SCAN+rVV10": 17.9, "PBEsol": 17.3, "LDA": 19.5}, "saddles_that_it_left": {"LDA": ["Pm, with a vibration of 20i per cm, for a gain of 1.89 meV per formula unit"]}, "what_explains_them_in_r²SCAN+rVV10": {"by_element": {"Bi": {"mean_bond_A": 2.256, "shortest_bond_A": 2.177, "coordination": 4.8, "largest_shift_A": 0.52, "mean_PBEsol_born_charge_along_a_b_c_e": [4.36, 4.36, 5.61]}, "Ti": {"mean_bond_A": 1.918, "shortest_bond_A": 1.727, "coordination": 5.1, "largest_shift_A": 1.12, "mean_PBEsol_born_charge_along_a_b_c_e": [5.68, 5.68, 6.11]}, "O": {"largest_shift_A": 0.64, "mean_PBEsol_born_charge_along_a_b_c_e": [-2.85, -2.85, -3.15]}}, "framework's_bonds": {"ideal": 69, "lost": 2, "new": 2}, "cations_on_the_sites_beside_each_anion_vacancy": ["Bi Ti Ti"], "valence_edge": {"over_the_mean_potential_at_the_oxygen_cores_eV": 122.83, "elements'_shares": {"O": 0.67, "Bi": 0.23, "Ti": 0.1}}, "conduction_edge": {"over_the_mean_potential_at_the_oxygen_cores_eV": 125.33, "elements'_shares": {"Ti": 0.89, "O": 0.08}}}, "changes": {"from": "rutile TiO₂, stress-free", "1000 over the mean static permittivity": {"r²SCAN+rVV10": 14.7, "PBEsol": 19.0, "LDA": 15.8, "methods_agree_on_the_sign": "yes"}, "the permittivity between fields of ±1 MV/cm along the most polarisable axis": {"r²SCAN+rVV10": -250.2, "PBEsol": -367.6, "LDA": -218.5, "methods_agree_on_the_sign": "yes"}, "the gap, in eV": {"r²SCAN+rVV10": 0.29, "PBEsol": 0.42, "LDA": 0.27, "HSE06": 0.08, "dielectric-dependent hybrid": 0.4, "methods_agree_on_the_sign": "yes"}}, "r²SCAN+rVV10_structure": {"cell_A": [[4.483, 4.483, 0.0], [4.797, -4.797, 0.365], [-0.349, 0.349, -9.442]], "fractional_positions": {"Bi": "0.0000 0.5622 0.8462; 0.5000 0.9300 0.1491", "Ti": "0.0000 0.5299 0.5031; 0.0000 0.5095 0.1888; 0.5000 0.9975 0.8031; 0.0000 0.0294 0.6358; 0.5000 0.9501 0.4912; 0.0000 0.0137 0.3129; 0.0000 0.0878 0.9559; 0.5000 0.5078 0.6854; 0.5000 0.4337 0.3712; 0.5000 0.3441 0.0184", "O": "0.0000 0.2338 0.8085; 0.0000 0.8792 0.8220; 0.2029 0.5212 0.6547; 0.0000 0.1925 0.4922; 0.0000 0.8007 0.5053; 0.1991 0.4887 0.3440; 0.0000 0.1740 0.1688; 0.0000 0.7753 0.1809; 0.5000 0.3235 0.8151; 0.3047 0.0061 0.6535; 0.6953 0.0061 0.6535; 0.5000 0.2894 0.5111; 0.2960 0.9676 0.3444; 0.7040 0.9676 0.3444; 0.5000 0.2495 0.2029; 0.3086 0.0758 0.9715; 0.6914 0.0758 0.9715; 0.5000 0.7327 0.8202; 0.5000 0.6808 0.4986; 0.2470 0.4796 0.0552; 0.7971 0.5212 0.6547; 0.8009 0.4887 0.3440; 0.7530 0.4796 0.0552"}}, "notes_on_the_results": {"doubts": ["The rutile cell is partly rebuilt, since its framework has 2 bonds that the ideal phase lacks.", "In r²SCAN+rVV10 and PBEsol a vibration that carries a dipole is so soft that the static permittivity along b (the most polarisable axis in PBEsol) is uncertain by more than 20%.", "The cell has a polar distortion in the LDA but not in r²SCAN+rVV10 and PBEsol, so their static permittivities may lie on opposite sides of a polar instability.", "In r²SCAN+rVV10, PBEsol and the LDA the cell is polar, so its permittivity may be a frozen ferroelectric's, and far from that at room temperature.", "In r²SCAN+rVV10 a vibration is so flat that the space group, and the directions of any tilts or polarisation, aren't settled."]}, "run_times": ["a search with the learned potential PET-MAD, 3 runs (35 atoms): 234 to 436 s each on 16 vCPUs (AMD EPYC, Intel Xeon).", "a search with the learned potential PET-MAD, 3 runs (35 atoms): 282 to 521 s each on 32 vCPUs (AMD EPYC, Intel Xeon).", "PBEsol relaxation in VASP, 9 runs (35 atoms): 218 to 1,261 s each on 32 vCPUs (AMD EPYC, Intel Xeon).", "PBEsol forces on displaced atoms in VASP, 23 runs (35 atoms): 1,132 to 3,259 s each on 32 vCPUs (AMD EPYC, Intel Xeon).", "r²SCAN+rVV10 relaxation in VASP, 5 runs (35 atoms): 773 to 2,063 s each on 32 vCPUs (AMD EPYC, Intel Xeon).", "PBEsol permittivity and Born charges by perturbation theory in VASP, 3 runs (35 atoms): 1,540 to 2,454 s each on 32 vCPUs (AMD EPYC).", "r²SCAN+rVV10 forces on displaced atoms in VASP, 20 runs (35 atoms): 749 to 1,899 s each on 32 vCPUs (AMD EPYC, Intel Xeon).", "r²SCAN+rVV10 relaxation under constant forces in VASP, 4 runs (35 atoms): 668 to 2,000 s each on 32 vCPUs (AMD EPYC, Intel Xeon).", "r²SCAN+rVV10 levels on a fine mesh in VASP (35 atoms): 803 s on 32 vCPUs (AMD EPYC).", "PBEsol relaxation under constant forces in VASP, 2 runs (35 atoms): 464 to 477 s each on 32 vCPUs (AMD EPYC, Intel Xeon).", "PBEsol levels on a fine mesh in VASP, 4 runs (35 atoms): 393 to 603 s each on 32 vCPUs (AMD EPYC).", "LDA relaxation in VASP, 4 runs (35 atoms): 312 to 914 s each on 32 vCPUs (AMD EPYC, Intel Xeon).", "LDA forces on displaced atoms in VASP, 18 runs (35 atoms): 192 to 2,120 s each on 32 vCPUs (AMD EPYC, Intel Xeon).", "LDA permittivity and Born charges by perturbation theory in VASP (35 atoms): 1,061 s on 32 vCPUs (AMD EPYC).", "LDA relaxation under constant forces in VASP, 2 runs (35 atoms): 337 to 472 s each on 32 vCPUs (AMD EPYC).", "LDA levels on a fine mesh in VASP (35 atoms): 693 s on 32 vCPUs (AMD EPYC).", "HSE06 single point in VASP, 3 runs (35 atoms): 724 to 2,425 s each on 32 vCPUs (AMD EPYC, Intel Xeon).", "dielectric-dependent hybrid single point in VASP (35 atoms): 2,118 s on 32 vCPUs (AMD EPYC)."]}